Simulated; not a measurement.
{"formula": "K2GaAlTe4", "space_group": "I-4", "property": "relaxed structure and formation energy", "method": {"name": "r²SCAN+rVV10", "program": "dft"}, "notes": ["A learned potential took the relaxation's first steps, and DFT finished it. No distortion of lower symmetry was looked for, except any that an order of spins or orbitals brings, so the crystal may be unstable against one.", "The values with spin–orbit coupling rest on a further run, with no atom moved. All the others leave it out.", "The hull is built from a list of measured and predicted phases of these elements, in the same method. Most of those were relaxed by a learned potential and then loosely by DFT, which in a few left the potential's cell as it was.", "A label such as K1 counts that element's sites, in the structure's order.", "Our list of phases has no other structure of this formula, so none was compared.", "The gap in r²SCAN+rVV10 is typically 20 to 30% too narrow, by our tests."], "structure": {"cell": {"a": 7.858, "c": 9.098}, "sites": [["K", "2a", 0, 0, 0], ["K", "2c", 0, 0.5, 0.25], ["Ga", "2b", 0, 0, 0.5], ["Al", "2d", 0, 0.5, 0.75], ["Te", "8g", 0.1661, 0.2483, 0.6288]], "relaxed_in": "r²SCAN+rVV10", "before_relaxation": {"source": "a calculated one from the Alexandria database", "space_group": "I-4", "cell": {"a": 7.913, "c": 9.592}, "sites": [["K", "2a", 0, 0, 0], ["K", "2c", 0, 0.5, 0.25], ["Ga", "2b", 0, 0, 0.5], ["Al", "2d", 0, 0.5, 0.75], ["Te", "8g", 0.1637, 0.2495, 0.6284]]}}, "values": {"formation_energy_eV_per_atom": -0.846, "energy_above_hull_meV_per_atom": 50, "cohesive_energy_eV_per_atom": 3.18, "band_gap_eV": 1.93, "gap_is_direct": false, "least_direct_gap_eV": 2.21, "density_g_per_cm3": 4.05, "volume_Å3_per_atom": 35.11, "magnetic_order": "none", "formation_energy_with_spin_orbit_eV_per_atom": -0.839, "band_gap_with_spin_orbit_eV": 1.84, "least_direct_gap_with_spin_orbit_eV": 2.1, "dimensions_of_bonding": 3, "is_polar": false, "nearest_neighbours_Å": {"Al–Te": 2.61, "Ga–Te": 2.62, "K–Te": 3.45}, "neighbours": {"K1": "8 Te (4 at 3.49 and 4 at 4.11 Å)", "K2": "8 Te (4 at 3.45 and 4 at 4.18 Å)", "Ga": "4 Te at 2.62 Å [GaTe₄ tetrahedron, angles 102 to 127°]", "Al": "4 Te at 2.61 Å [AlTe₄, with angles of 100 and 130°]", "Te": "1 Al at 2.61 Å, 1 Ga at 2.62 Å (Al–Te–Ga 120°) and 4 K (2 at 3.45 to 3.49 and 2 at 4.11 to 4.18 Å)"}, "lowest_mixture_of_other_formulas": [{"formula": "KAlTe2", "space_group": "I4/mcm", "share_of_atoms": 0.5, "formation_energy_eV_per_atom": -0.953, "structure_is_from": "the Materials Project"}, {"formula": "KGaTe2", "space_group": "I4/mcm", "share_of_atoms": 0.5, "formation_energy_eV_per_atom": -0.839, "structure_is_by_analogy": true}], "energy_above_that_mixture_meV_per_atom": 50}, "notes_on_the_results": {"notes": ["Through its 4 Te, Ga shares corners with 4 Al. Through its 4 Te, Al shares corners with 4 Ga. That count leaves out K.", "The formation energy is relative to bcc K, α-Ga, fcc Al and trigonal Te.", "No moments survive from a start with parallel spins.", "The band gap is indirect, from Γ to the zone-boundary point k = (0, 0, 1). The least direct gap lies at Γ. Here k is in the reciprocal axes of the conventional cell."], "on_the_method": {"known_error": "On compounds with a large volume per atom in our tests, it missed measured formation enthalpies by 0.06 eV per atom and volumes by 1.7% on average. Its competing phases and elements may have used any of our builds. Put on one zero, their energies agreed within 0.13 meV per atom in nine of ten, but about one magnetic run in fifty ended in another state."}}, "run_times": {"relaxation_and_ground_state": ["The learned potential PET-MAD, first guess at the structure, which DFT may not use (8 atoms): 9 s on 4 vCPUs (AMD EPYC).", "r²SCAN+rVV10 single point, 2 runs (8 atoms): 4 s (3×3×3 k-mesh) and 21 s (32 k-points, spin-polarised) on 4 vCPUs.", "r²SCAN+rVV10 relaxation (8 atoms, 32 k-points, 6 steps): 20 s on 4 vCPUs (Intel Xeon).", "r²SCAN+rVV10 relaxation (8 atoms, 128 k-points, 5 steps): 14 s on 16 vCPUs (Intel Xeon).", "r²SCAN+rVV10 single point with band energies, 2 runs (8 atoms, 32 k-points): 6 s (bands at 6 k-points) and 29 s (bands at 44 k-points) on 4 vCPUs.", "r²SCAN+rVV10+SOC single point with band energies (8 atoms, 3×3×3 k-mesh, bands at 9 k-points): 14 s on 16 vCPUs (Intel Xeon).", "Together these used 13 vCPU-minutes."]}}